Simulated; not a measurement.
{"formula": "TbAu2Al2", "space_group": "P4/nmm", "property": "Bader charges", "method": {"name": "r²SCAN, with Bader's analysis of the density", "program": "our DFT code", "known_error": "In our tests on ten compounds of lanthanides with 4f in the core, our DFT code's charge on the lanthanide was 0.03 to 0.08 e higher than VASP's, and no other element's differed by more."}, "notes": ["Sites are numbered by element in the order of the structure's list, and are given only where an element's atoms differ by 0.05 e or more.", "A Bader charge is not an oxidation state: in a salt it's usually smaller, and in an alloy it also counts how the atoms share the space.", "Our own script averages the atoms' charges, and gives any maximum of the density on a bond between two like atoms of a non-metal or metalloid to those atoms.", "Electrons between the atoms, as in an electride, count as an atom's unless the density has a maximum there.", "The values leave out spin–orbit coupling.", "The remaining notes are on the crystal's structure and ground state.", "Tb is calculated as trivalent, with its 4f electrons held in the core, so their moment and levels are left out. Its PAW file is pslibrary's, regenerated with an added f projector that was set by agreement with VASP.", "The ground state's values with spin–orbit coupling are our DFT code's without it, plus the changes that VASP finds in r²SCAN, since our DFT code can't add it with our PAW files that hold 4f electrons in the core."], "structure": {"origin_choice": 2, "cell": {"a": 4.314, "c": 10.464}, "sites": [["Tb", "2c", 0.25, 0.25, 0.249], ["Au", "2a", 0.75, 0.25, 0], ["Au", "2c", 0.25, 0.25, 0.6333], ["Al", "2b", 0.75, 0.25, 0.5], ["Al", "2c", 0.25, 0.25, 0.868]], "relaxed_in": "r²SCAN", "starting_structure": "a calculated one from the Materials Project"}, "values": {"mean_charges_e": {"Tb": 1.67, "Au": -2.54, "Al": 1.7}, "charges_of_unlike_sites_e": {"Au1": -1.88, "Au2": -3.19}, "mean_basin_volumes_Å3": {"Tb": 18.1, "Au": 31.4, "Al": 8.2}}, "ground_state": {"method": "r²SCAN", "program": "our DFT code", "energy_above_hull_meV_per_atom": 0, "magnetic_order_without_4f_moments": "none"}, "run_times": {"this_property": ["Our DFT code, r²SCAN single point with Bader charges (10 atoms, 432 k-points): 29 s on 4 vCPUs (AMD EPYC)."]}}